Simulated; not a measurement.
{"formula": "Y2ZnS4", "space_group": "Pnma", "property": "point defect", "of": {"defect": "interstitial S"}, "method": {"name": "r²SCAN supercell at one k-point, searched from several starting structures in PBEsol, corrected for its size, and set against HSE06's band edges", "program": "VASP 6.6.1, with our DFT code for the band edges and the permittivity, and pydefect 0.10.1 for the correction", "known_error": "This sort of defect wasn't checked systematically, but donors' levels deeper than 0.1 eV were 0.4 eV from measured ones on average, and anion vacancies' 0.6 eV; formation energies were 0.5 eV off for Schottky and Frenkel pairs, nearly all in halides, and a like calculation of neutral oxygen vacancies was 0.8 eV off."}, "notes": ["Charges from +4 to −2 were calculated, in a supercell of 56 atoms whose images lie 10.1 Å apart. There, at one mean-value k-point, away from Γ, VASP relaxed 23 defect structures with PBEsol, and then, with r²SCAN, the best at each charge that the defect held. A relaxation stops, often at its first step in the second functional, once it is predicted to gain under 4 meV more in the first or 8 meV in the second, and that gain is counted. One that runs out of steps may have up to 50 meV left. The size correction (after Kumagai and Oba) uses a static permittivity of 11.8 to 14.0 by axis.", "The remaining notes are on the crystal's structure and ground state.", "The gap in r²SCAN is typically 20 to 30% too narrow, by our tests."], "caution": "Some of these results are doubtful; see the notes after them.", "values": {"host_band_gap_eV": 3.38, "stable_charges": [4, 2, 0, -2], "further_charges_may_be_stable": true, "transition_levels": [{"charges": "+4/+2", "above_valence_band_eV": 0.21, "below_conduction_band_eV": 3.17}, {"charges": "+2/0", "above_valence_band_eV": 0.47, "below_conduction_band_eV": 2.91}, {"charges": "0/-2", "above_valence_band_eV": 2.17, "below_conduction_band_eV": 1.21}], "formation_energy_with_fermi_level_at_valence_band_top_eV": {"+4": -0.51, "+3": -0.3, "+2": -0.09, "+1": 0.39, "0": 0.85, "-2": 5.19}, "formation_energy_with_fermi_level_in_mid_gap_eV": 0.85, "growth_for_these_energies": {"favours_the_defect": "most", "chemical_potentials_from_elements_at_0_K_eV": {"S": 0.0}, "in_equilibrium_with": ["the phases into which the crystal would decompose, in its place", "elemental S"]}, "opposite_growth": {"chemical_potentials_from_elements_at_0_K_eV": {"S": -1.96}, "in_equilibrium_with": ["the phases into which the crystal would decompose, in its place", "elemental Zn", "solid ZnS from the Materials Project"], "adds_to_formation_energy_eV": 1.96}}, "structure": {"cell": {"a": 13.518, "b": 7.892, "c": 6.306}, "sites": [["Y", "4a", 0, 0, 0], ["Y", "4c", 0.2336, 0.25, 0.4947], ["Zn", "4c", 0.4081, 0.25, 0.912], ["S", "4c", 0.0687, 0.25, 0.7414], ["S", "4c", 0.4096, 0.25, 0.2738], ["S", "8d", 0.1679, 0.5158, 0.2463]], "relaxed_in": "r²SCAN", "starting_structure": "a calculated one from the Materials Project"}, "ground_state": {"method": "r²SCAN", "program": "our DFT code", "energy_above_hull_meV_per_atom": 17, "magnetic_order": "none"}, "notes_on_the_results": {"notes": ["Aligned by the mean electrostatic potential, HSE06's valence-band top lies 0.39 eV below r²SCAN's, and its conduction-band bottom 0.21 eV above r²SCAN's, whose gap is 2.78 eV with the supercell's settings. Unless it is said below, a deep level stays put while those edges move, so its depth changes by that edge's shift.", "The level (+4/+2) takes more than one electron at once, but there the charge +3 lies 0.00 eV higher, so near that a negative U isn't shown. The level (+2/0) takes more than one electron at once, but there the charge +1 lies 0.01 eV higher, so near that a negative U isn't shown. The level (0/−2) takes more than one electron at once (negative U), and there the charge −1 lies 0.38 eV higher with its hole self-trapped (and its self-interaction taken out).", "At a charge of −2, it has 4 Y at 2.72 to 2.90 Å, 3 S at 2.89 to 3.02 Å and 1 Zn at 3.29 Å. At a charge of 0, it has 1 S at 2.09 Å and 1 Zn at 2.40 Å, and one S atom has moved 1.2 Å away from it. At a charge of +2, it has 2 S at 2.10 Å, and 2 Zn atoms have moved 0.7 Å off their sites. At a charge of +4, it has 3 S at 2.11 Å, and 3 Zn atoms have moved 0.7 Å off their sites.", "These energies put the crystal 17 meV per atom above its competing phases of other formulas, which is within the functional's error, so it is taken as level with them, which narrows the chemical potentials' range or fixes them.", "The following capture's numbers are only for information, and aren't settled, since one of its two states is never stable. At a charge of −1 the defect can capture an electron from the conduction-band bottom, which frees 1.60 eV. The atoms then move, by 5.1 amu^½ Å in mass-weighted distance, and give 0.92 eV to phonons, so the emission peaks at 0.68 eV. Of that relaxation, 0.20 eV is the correction for the cell's size, mostly for the ions' polarisation beyond it. The motion and its forces are only those within the cell. By the forces that set off that motion, the phonons' mean energy is 31 meV, and so the Huang–Rhys factor is 29. That makes the band 0.40 eV wide at half its height in the cold, and 0.54 eV at 300 K. The two states' parabolas cross 0.12 eV up, which is the classical barrier to capture without light. Any error in HSE06's gap passes into these energies. This capture is at the level (−1/−2), 1.78 eV above the valence-band top and 1.60 eV below the conduction-band bottom. That isn't among the levels above, since the state at a charge of −1 misses being stable by 0.38 eV where it comes nearest. In that state the hole traps itself. It is shared by two S, which close from 3.02 to 2.61 Å and hold 34% and 22% of its orbital.", "That near the valence-band top, and at so high a charge, (+4/+2) may not lie in the gap at all, given the error of the correction for the cell's size. The search stops at a charge of +4, though the defect has more electrons to lose. So a level may be missing, and the formation energy too high where the Fermi level is low.", "With the Fermi level at the valence-band top, the formation energy is 3.40 eV at a charge of −1. By these runs that charge is never stable.", "With the Fermi level less than 0.13 eV above the valence-band top, or less than 0.79 eV below the conduction-band bottom, its energy is below zero, so it would form until it had pushed the Fermi level back.", "The size correction reaches 2.4 eV, so the energy at a charge of +4 is less sure. The level (+4/+2) lies inside r²SCAN's own valence band, and would leave the gap if it moved with that edge to HSE06's. Only its likeliest places were calculated, so a lower one may have been missed. Only the nearest neighbours are listed, so longer bonds may be left out. HSE06 often makes so wide a gap too narrow, by a few tenths of an eV or, in the widest, by over 2 eV, so levels may lie further from one edge or both than is given, and one just inside the true gap may be missed. The edges' error also passes into the formation energies of charged states, and of those with a shallow or localised carrier.", "The remaining notes are on the crystal's structure and ground state.", "Learned potentials relaxed some other structures of this formula and put them higher, and DFT didn't calculate them, so one may still be lower."]}, "run_times": {"this_property": ["Our DFT code, r²SCAN single point (28 atoms, 18 k-points): 12 s on 4 vCPUs (AMD EPYC 9R45).", "Our DFT code, HSE06 single point (28 atoms, 18 k-points): 1.9 min on 32 vCPUs (AMD EPYC).", "Our DFT code, r²SCAN single point with band energies (28 atoms, 32 k-points, bands at 4 k-points): 35 s on 4 vCPUs (Intel Xeon 6975P-C).", "Our DFT code, r²SCAN DFPT Γ-point phonons, permittivity and Born charges with their ground state (28 atoms, 24 k-points, further k-points of its own for the field's response): 6.5 min on 16 vCPUs (AMD EPYC).", "pydefect, finite-size charge corrections, 33 runs: 2 to 3 s each on 4 vCPUs, summing to 76 s.", "Its runs, timed or not, include those on the perfect crystal, and any on an element, but not those behind its hull of competing phases."]}}